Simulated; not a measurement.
{"formula": "ScPd15Cu4", "space_group": "P4/mmm", "property": "optical response and colour of a metal", "method": {"name": "r²SCAN", "program": "dft", "known_error": "In our tests on 21 metals, its reflectance near 633 nm missed the measured one by 4 percentage points in the median, but by 19 to 28 in copper, TiN and AuAl₂, and in an earlier test by 38 in VN."}, "notes": ["The spectrum is that of independent particles, without local fields or spin–orbit coupling. The free electrons' damping isn't calculated, but taken as 0.1 eV. The transitions between bands are smeared by 0.1 eV, and their lifetimes, which would smooth peaks and dips, are left out.", "A reflectance is a flat surface's at normal incidence, and the colour is that of its mirror reflection in daylight. They and ε are means over polarisations. The film is free-standing and has that mean ε, and the sunlight is AM1.5G. The sphere is far smaller than the wavelength, and a value for a range is a mean over photon energy.", "r²SCAN puts the filled d bands of Cu too high, so any transitions from them begin too low, in a true metal by some tenths of an eV.", "The lowest plasmon is taken as the first energy at which ε₁ rises through zero with an ε₂ under 2, or under 5 if that zero is sharp. The strongest peak of energy loss can lie far higher. Over 8 eV ε₁ often grazes zero, so the plasmon can be many eV wide, and another zero could have counted. Its energy hasn't been tested against measurement."], "values": {"unscreened_plasma_energy_of_free_electrons_eV": 4.45, "least_unscreened_plasma_energy_over_polarisations_eV": 3.98, "polarisation_of_plasmon_and_onset": "across c", "lowest_plasmon_eV": 8.02, "interband_onset_eV": null, "reflectance_percent": {"450 nm": 61, "550 nm": 63, "633 nm": 65, "650 nm": 65}, "permittivity_at_633_nm": {"ε1": -9.8, "ε2": 20}, "interband_ε2": {"0.5 eV": 119, "0.75 eV": 54, "1 eV": 39, "1.25 eV": 29, "1.5 eV": 24, "2 eV": 19, "3 eV": 11, "5 eV": 6.2}, "plasmonic_quality_−ε1/ε2_at_633_nm": 0.5, "colour_CIELAB": {"L*": 84, "a*": 1, "b*": 2, "C*": 2}, "sunlight_absorbed_by_an_opaque_piece_percent": 30, "daylight_through_a_10_nm_film_percent": 24, "width_of_hyperbolic_range_eV": 0.0, "absorption_of_a_small_sphere_in_water_um2_per_um3": {"400 to 700 nm": 17, "700 to 1350 nm": 4.0}, "mean_interband_ε2_from_800_to_2500_nm": 46}, "structure": {"cell": {"a": 3.872, "c": 19.276}, "sites": [["Sc", "1a", 0, 0, 0], ["Pd", "1c", 0.5, 0.5, 0], ["Pd", "2e", 0, 0.5, 0.5], ["Pd", "2h", 0.5, 0.5, 0.2046], ["Pd", "2h", 0.5, 0.5, 0.4022], ["Pd", "4i", 0, 0.5, 0.1056], ["Pd", "4i", 0, 0.5, 0.3038], ["Cu", "2g", 0, 0, 0.2059], ["Cu", "2g", 0, 0, 0.4015]], "relaxed_in": "r²SCAN", "starting_structure": "a calculated one from the Alexandria database"}, "ground_state": {"method": "r²SCAN", "program": "dft", "energy_above_hull_meV_per_atom": 18, "magnetic_order": "none"}, "notes_on_the_results": {"notes": ["The free electrons' plasma energy is 4.45 eV (4.7 across c and 4.0 along c). The plasmon is given for light polarised across c, where the crystal conducts best. With the transitions between bands, the lowest plasmon lies at 8.02 eV, where that polarisation's ε₁ rises through zero and ε₂, with the free electrons' part, is 1.9. By axis, the lowest plasmons are: none under 8 eV across c and 8.00 eV along c.", "For light polarised across c, the ε₂ of the transitions between bands is already over 1 at 0.3 eV, the lowest energy that is looked at, so no onset is given. A clear window, in which it stays under 1 just above the plasmon, is looked for only where the plasmon lies under 5 eV.", "The absorption of a small sphere of it in water has no strong, clear peak between 0.5 and 5 eV, but rises to 85 μm² per μm³ by 5 eV. The sphere's plasmon needs ε₁ near −3.5 and a small ε₂."]}, "run_times": {"this_property": ["r²SCAN single point with independent-particle optics (20 atoms, 256 k-points, 128-point k-mesh for the optics, 350 bands, k·p interpolation between the k-points): 8.5 min on 4 vCPUs (Intel Xeon)."]}}